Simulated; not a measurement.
{"material": "amorphous SiO₂/largely crystalline HfO₂ with an oxide layer of In, at 3.6×10¹⁴ cations/cm²", "family": "thinner and thicker dipole layers between amorphous silica and largely crystalline hafnia", "design": {"dopant": "In", "codopant": null, "share": 50, "cations": 4}, "added_cations_1e14_per_cm2": {"In": 3.63}, "method": "Learned potentials made this structure. NEP89 quenched the two films, and PET-MAD relaxed them, and then, with every mass set to 25 u, melted the middle of the stack at 5000 K, held it at 3200 K for 4.5 ps, cooled it to 1400 K in 9 ps and then to 100 K, and relaxed it. r²SCAN at 500 eV (PAW, Γ point, dipole correction) then relaxed it for up to 12 steps, towards 0.12 eV/Å. Atoms tagged 0 stayed where the potentials put them, and those tagged 2 moved as one body. The undoped stacks' and crystalline oxides' values were calculated beforehand in the DFT code, with the same PAW files. A threshold shift is the vacuum step of a blank, which is the same stack with a layer of HfO₂, less this stack's. The blank's layer has as many cations as this one. What HSE06 adds to the blank is taken from a blank with eight. No cell was tested for whether bonds still join the silica to the hafnia.", "check_against_measurements": "At this dose the method failed its check. With La, Al and Y, mean shifts from the blank were 0.165 V off, where predicting no shift gives 0.166, though the three came out in the measured order. From the stack with no layer, which wasn't the check's zero, they were 0.05 V off. The measured values were interpolated or scaled from other doses, and the other elements and quantities are unchecked at this one. No measured shift was compared for In.", "limits": "There is no silicon channel, gate metal or fixed charge, and the layer was put at the interface by hand. The potentials have no explicit long-range electrostatics. PET-MAD's energies favour large dipoles more than r²SCAN's do, so it probably exaggerates differences between layers. The slab's free faces can set its gap. The melt's height is fixed by an assumed volume for each oxide, which the added thickness mostly repeats.", "note": "This is one small glass. Its step scatters from glass to glass by 0.6 to 1.2 V, depending on the layer, so only the mean of many is a prediction. A state's shares are as the DFT code divides it among the atoms, and another division would give other shares.", "zero_of_the_shifts": "The blank only adds HfO₂ to HfO₂, which should shift nothing, yet its vacuum step lies 0.21 ± 0.05 V from that of the stack with no layer, for an unknown cause. So the zero of these shifts is unsure by about that much, and those from the blank were mostly more negative than the measured ones. This layer's mean shift is negative from the blank and positive from the stack with no layer, so the calculation doesn't show which way it moves a threshold.", "threshold_shift_of_all_cells_V": {"mean": -0.152, "standard_error": 0.062, "cells": 127, "mean_from_the_stack_with_no_layer": 0.06}, "r2SCAN": {"vacuum_step_hafnia_less_silica_eV": -1.096, "slab_gap_eV": 2.967, "highest_filled_state_shares": {"Si": 0.0, "O": 0.94, "Hf": 0.06, "In": 0.0}, "lowest_empty_state_shares": {"Si": 0.02, "O": 0.56, "Hf": 0.11, "In": 0.31}, "threshold_shift_V": -0.863, "largest_force_left_eV_per_angstrom": 0.059, "dopants": {"In": {"effective_coordination_number": 5.08, "oxygen_bond_angstrom": 2.154, "share_of_its_oxygens_on_Si": 0.41, "share_of_its_oxygens_on_Hf": 0.76}}, "Si_O_Si_bridges": 42, "oxygens_on_one_Si": 12, "O_O_bonds": 0}, "structure_from_the_learned_potentials": {"cell_angstrom": [10.5, 10.5, 28.0], "elements": "Si Si Si O Si O Si O O O O Si Si Si Si O O Si O Si Si O O Si O Si O O Si O O Si O Si O Si Si O Si Si Si O O O O O O O O Si O O O O Si O O O O O O O O O O O O O O O O O O Hf Hf O O O O O O O O O Hf O O O O O O O O Hf O O O Hf O Hf O O Hf O Hf Hf Hf O O O Hf O O Hf Hf O O Hf O O Hf Hf O O O Hf Hf O O Hf Hf O Hf O O O O Hf Hf O O Hf O O O In In O O In In O O O", "tags": "1011110001110111010111011010011010000100011100000101010010010000010101112111121121112221222121112212112211222222221122221121211112112121121212211111111111", "positions_angstrom": [[1.541, 5.967, 13.595], [4.583, 10.281, 6.423], [4.577, 6.094, 10.827], [2.445, 0.26, 12.637], [8.988, 10.089, 11.252], [8.166, 3.806, 10.373], [7.96, 3.932, 8.809], [3.571, 0.845, 5.666], [2.392, 4.998, 7.928], [7.958, 4.208, 14.935], [5.768, 6.816, 9.965], [7.352, 5.367, 14.058], [2.43, 1.911, 6.182], [2.466, 1.439, 11.53], [4.966, 2.925, 10.819], [2.797, 0.773, 10.084], [4.439, 0.126, 8.026], [0.524, 3.363, 12.721], [9.932, 1.533, 7.682], [8.541, 4.91, 11.465], [6.646, 0.994, 12.593], [4.598, 6.737, 12.284], [4.771, 2.489, 9.204], [9.622, 6.849, 15.026], [5.005, 4.515, 10.872], [3.667, 1.329, 8.828], [3.192, 6.294, 10.003], [2.744, 3.464, 5.754], [8.448, 7.494, 6.98], [2.321, 4.296, 16.4], [3.691, 2.472, 11.722], [3.612, 7.319, 6.711], [1.624, 4.54, 12.832], [7.721, 10.218, 6.242], [0.664, 5.128, 6.062], [2.115, 6.365, 8.759], [6.062, 6.389, 8.449], [6.255, 2.16, 11.517], [2.249, 4.91, 6.303], [8.604, 1.15, 8.536], [9.87, 1.815, 6.078], [1.06, 2.266, 11.649], [9.564, 8.71, 10.617], [8.928, 6.25, 10.64], [9.361, 3.34, 5.741], [0.924, 1.578, 5.613], [7.606, 2.42, 8.351], [9.434, 7.773, 8.258], [8.337, 8.736, 5.94], [9.796, 7.332, 9.776], [4.711, 6.505, 7.589], [5.327, 0.502, 13.346], [7.852, 10.403, 7.855], [7.735, 1.311, 13.829], [9.651, 4.77, 6.484], [9.295, 4.494, 8.057], [0.737, 6.629, 9.569], [6.132, 10.405, 5.897], [3.072, 6.178, 5.654], [7.279, 5.107, 12.458], [4.128, 8.732, 6.124], [7.008, 7.414, 7.674], [8.808, 6.131, 6.15], [6.715, 4.896, 8.439], [2.352, 7.602, 7.72], [9.81, 10.141, 12.7], [8.712, 0.802, 5.499], [1.166, 7.27, 12.741], [2.51, 1.845, 7.81], [9.049, 0.73, 10.068], [5.979, 5.776, 14.801], [9.687, 4.161, 12.318], [8.63, 1.847, 22.428], [0.897, 5.528, 17.196], [8.656, 0.235, 18.19], [4.415, 0.207, 16.457], [7.431, 10.234, 11.828], [8.599, 3.598, 20.474], [0.332, 5.796, 14.747], [9.865, 5.385, 18.806], [0.945, 8.833, 22.501], [1.594, 10.295, 15.275], [4.677, 5.278, 18.773], [9.417, 8.823, 18.415], [4.754, 5.335, 20.958], [8.633, 8.839, 22.437], [8.597, 0.086, 20.482], [1.341, 7.421, 16.855], [5.874, 3.588, 20.661], [3.384, 1.839, 22.44], [8.602, 7.097, 20.472], [1.496, 9.962, 18.203], [0.629, 7.091, 20.672], [8.894, 3.6, 18.289], [2.883, 6.044, 14.444], [4.621, 7.221, 16.348], [3.385, 8.83, 22.428], [7.343, 7.088, 22.054], [2.324, 1.969, 17.632], [10.009, 5.343, 20.959], [9.343, 6.574, 16.586], [1.92, 5.046, 18.748], [7.338, 3.593, 22.054], [3.35, 7.068, 20.48], [5.607, 8.898, 16.945], [0.613, 9.218, 16.676], [10.01, 8.838, 20.971], [3.344, 0.092, 20.483], [3.345, 3.579, 20.474], [3.383, 5.326, 22.434], [10.01, 1.84, 20.966], [0.943, 1.841, 22.496], [0.94, 5.341, 22.492], [7.341, 0.09, 22.062], [3.271, 0.192, 18.408], [4.543, 1.868, 18.862], [0.622, 3.59, 20.675], [2.094, 0.086, 22.071], [6.194, 8.836, 22.486], [0.623, 0.088, 20.688], [5.679, 5.567, 17.088], [3.338, 3.755, 18.303], [6.188, 5.339, 22.483], [9.705, 1.811, 18.886], [8.63, 5.347, 22.425], [4.436, 7.115, 14.224], [3.696, 0.292, 14.429], [6.775, 10.464, 17.809], [7.449, 5.019, 17.977], [2.093, 7.082, 22.065], [8.477, 6.915, 18.378], [3.455, 8.819, 14.153], [4.753, 1.84, 20.964], [6.708, 7.433, 17.801], [6.191, 1.846, 22.487], [7.821, 2.251, 17.111], [4.503, 9.129, 18.695], [4.761, 8.834, 20.961], [1.62, 2.554, 15.86], [5.869, 0.089, 20.677], [6.686, 9.036, 15.241], [2.094, 3.586, 22.063], [5.875, 7.085, 20.663], [9.408, 0.177, 16.26], [10.247, 3.583, 16.759], [1.197, 9.214, 13.372], [8.383, 9.809, 14.437], [4.97, 3.665, 16.813], [3.082, 2.145, 14.705], [5.787, 1.801, 17.16], [8.882, 2.476, 15.219], [8.345, 6.689, 14.087], [0.234, 2.624, 14.178], [10.034, 8.425, 14.855]]}, "structure_after_r2SCAN": {"cell_angstrom": [10.5, 10.5, 28.0], "elements": "Si Si Si O Si O Si O O O O Si Si Si Si O O Si O Si Si O O Si O Si O O Si O O Si O Si O Si Si O Si Si Si O O O O O O O O Si O O O O Si O O O O O O O O O O O O O O O O O O Hf Hf O O O O O O O O O Hf O O O O O O O O Hf O O O Hf O Hf O O Hf O Hf Hf Hf O O O Hf O O Hf Hf O O Hf O O Hf Hf O O O Hf Hf O O Hf Hf O Hf O O O O Hf Hf O O Hf O O O In In O O In In O O O", "tags": "1011110001110111010111011010011010000100011100000101010010010000010101112111121121112221222121112212112211222222221122221121211112112121121212211111111111", "positions_angstrom": [[1.628, 6.211, 13.476], [4.583, 10.281, 6.423], [4.592, 6.156, 10.803], [2.446, 0.523, 12.637], [9.057, 10.175, 11.242], [8.192, 3.857, 10.375], [7.96, 3.932, 8.809], [3.571, 0.845, 5.666], [2.392, 4.998, 7.928], [8.045, 4.513, 14.928], [5.774, 6.881, 9.942], [7.45, 5.636, 13.988], [2.43, 1.911, 6.182], [2.473, 1.623, 11.474], [5.004, 3.002, 10.773], [2.789, 0.833, 10.094], [4.439, 0.126, 8.026], [0.609, 3.593, 12.636], [9.932, 1.533, 7.682], [8.55, 5.006, 11.424], [6.741, 1.165, 12.557], [4.608, 6.838, 12.239], [4.771, 2.489, 9.204], [9.723, 7.143, 14.888], [5.058, 4.591, 10.822], [3.667, 1.329, 8.828], [3.194, 6.311, 9.996], [2.744, 3.464, 5.754], [8.448, 7.494, 6.98], [2.454, 4.599, 16.275], [3.73, 2.599, 11.687], [3.612, 7.319, 6.711], [1.704, 4.777, 12.723], [7.721, 10.218, 6.242], [0.664, 5.128, 6.062], [2.115, 6.365, 8.759], [6.062, 6.389, 8.449], [6.311, 2.253, 11.43], [2.249, 4.91, 6.303], [8.604, 1.15, 8.536], [9.87, 1.815, 6.078], [1.105, 2.508, 11.535], [9.602, 8.78, 10.614], [8.899, 6.338, 10.589], [9.361, 3.34, 5.741], [0.924, 1.578, 5.613], [7.606, 2.42, 8.351], [9.434, 7.773, 8.258], [8.337, 8.736, 5.94], [9.818, 7.395, 9.775], [4.711, 6.505, 7.589], [5.43, 0.715, 13.343], [7.852, 10.403, 7.855], [7.851, 1.603, 13.724], [9.651, 4.77, 6.484], [9.295, 4.494, 8.057], [0.744, 6.654, 9.574], [6.132, 10.405, 5.897], [3.072, 6.178, 5.654], [7.305, 5.241, 12.426], [4.128, 8.732, 6.124], [7.008, 7.414, 7.674], [8.808, 6.131, 6.15], [6.715, 4.896, 8.439], [2.352, 7.602, 7.72], [9.942, 10.345, 12.616], [8.712, 0.802, 5.499], [1.268, 7.499, 12.599], [2.51, 1.845, 7.81], [9.074, 0.789, 10.052], [6.099, 6.119, 14.716], [9.737, 4.351, 12.288], [8.803, 2.263, 22.285], [1.048, 5.866, 17.048], [8.776, 0.643, 18.069], [4.518, 0.522, 16.347], [7.52, 10.342, 11.881], [8.773, 4.013, 20.331], [0.417, 6.069, 14.625], [10.033, 5.776, 18.659], [1.118, 9.249, 22.359], [1.721, 10.609, 15.232], [4.824, 5.661, 18.635], [9.564, 9.224, 18.229], [4.927, 5.751, 20.815], [8.806, 9.255, 22.295], [8.77, 0.502, 20.339], [1.463, 7.759, 16.689], [6.047, 4.004, 20.519], [3.557, 2.255, 22.297], [8.776, 7.513, 20.33], [1.674, 10.257, 18.116], [0.803, 7.507, 20.53], [9.037, 3.994, 18.162], [2.934, 6.313, 14.382], [4.736, 7.574, 16.238], [3.559, 9.246, 22.285], [7.517, 7.504, 21.912], [2.448, 2.319, 17.562], [10.183, 5.759, 20.816], [9.437, 6.909, 16.448], [2.089, 5.447, 18.597], [7.512, 4.009, 21.911], [3.524, 7.484, 20.337], [5.742, 9.24, 16.835], [0.727, 9.545, 16.621], [10.183, 9.254, 20.828], [3.518, 0.508, 20.34], [3.518, 3.995, 20.332], [3.557, 5.742, 22.291], [10.184, 2.256, 20.824], [1.116, 2.257, 22.354], [1.114, 5.757, 22.349], [7.514, 0.506, 21.919], [3.422, 0.557, 18.291], [4.714, 2.257, 18.717], [0.795, 4.006, 20.533], [2.268, 0.502, 21.929], [6.368, 9.252, 22.343], [0.796, 0.504, 20.545], [5.848, 5.938, 16.981], [3.49, 4.134, 18.163], [6.362, 5.755, 22.341], [9.857, 2.209, 18.746], [8.804, 5.763, 22.282], [4.486, 7.377, 14.143], [3.749, 0.579, 14.361], [6.914, 10.837, 17.651], [7.594, 5.413, 17.904], [2.266, 7.498, 21.922], [8.628, 7.3, 18.249], [3.523, 9.082, 14.01], [4.926, 2.256, 20.821], [6.853, 7.803, 17.688], [6.364, 2.262, 22.344], [7.947, 2.61, 17.045], [4.684, 9.512, 18.598], [4.935, 9.25, 20.819], [1.736, 2.856, 15.783], [6.042, 0.505, 20.535], [6.85, 9.338, 15.157], [2.267, 4.003, 21.92], [6.049, 7.501, 20.52], [9.549, 0.578, 16.124], [10.388, 3.939, 16.631], [1.317, 9.41, 13.328], [8.531, 10.116, 14.357], [5.117, 4.048, 16.673], [3.204, 2.447, 14.633], [5.904, 2.164, 16.984], [8.996, 2.769, 15.125], [8.468, 6.94, 13.922], [0.358, 2.864, 14.096], [10.159, 8.715, 14.75]]}, "run_times": ["melt and quench of 2 cells with the learned potential PET-MAD, 64 runs (154 atoms): 1,990 to 5,156 s each on 4 vCPUs (AMD EPYC, Intel Xeon).", "r²SCAN relaxation, 127 runs (154 atoms): 94 to 569 s each on 16 vCPUs (AMD EPYC, Intel Xeon).", "HSE06 single point, 4 runs (154 atoms): 332 to 412 s each on 16 vCPUs (AMD EPYC)."]}